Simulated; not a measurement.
{"formula": "Zn2Ga2Bi", "space_group": "I4/mmm", "property": "relaxed structure and formation energy", "method": {"name": "r²SCAN", "program": "dft", "known_error": "On compounds other than oxides and halides in our tests, it missed measured formation enthalpies by 0.06 eV per atom and volumes by 1.6% on average. Its competing phases and elements may have used any of our builds. Put on one zero, their energies agreed within 0.13 meV per atom in nine of ten, but about one magnetic run in fifty ended in another state."}, "notes": ["A learned potential took the relaxation's first steps, and DFT finished it. No distortion of lower symmetry was looked for, except any that an order of spins or orbitals brings, so the crystal may be unstable against one.", "The values with spin–orbit coupling rest on a further run, with no atom moved. All the others leave it out.", "The hull is built from a list of measured and predicted phases of these elements, in the same method. Most of those were relaxed by a learned potential and then loosely by DFT, which in a few left the potential's cell as it was.", "Without spin–orbit coupling, which lowers free atoms of Tl, Pb, Bi and Po, the cohesive energy is too high.", "The states at the Fermi level are averaged over about 0.1 eV.", "The formation energy is relative to hcp Zn, α-Ga and rhombohedral Bi.", "Our list of phases has no other structure of this formula, so none was compared."], "structure": {"cell": {"a": 4.066, "c": 11.801}, "sites": [["Zn", "4e", 0, 0, 0.3946], ["Ga", "4d", 0, 0.5, 0.25], ["Bi", "2a", 0, 0, 0]], "relaxed_in": "r²SCAN", "before_relaxation": {"source": "a calculated one from the Alexandria database", "space_group": "I4/mmm", "cell": {"a": 4.116, "c": 11.98}, "sites": [["Zn", "4e", 0, 0, 0.3954], ["Ga", "4d", 0, 0.5, 0.25], ["Bi", "2a", 0, 0, 0]]}}, "values": {"formation_energy_eV_per_atom": 0.126, "energy_above_hull_meV_per_atom": 137, "cohesive_energy_eV_per_atom": 2.05, "band_gap_eV": 0.0, "states_at_fermi_level_per_eV_per_atom": 0.33, "unenhanced_sommerfeld_coefficient_mJ_per_K2_per_mol_of_atoms": 0.77, "density_g_per_cm3": 8.15, "volume_Å3_per_atom": 19.52, "magnetic_order": "none", "formation_energy_with_spin_orbit_eV_per_atom": 0.127, "band_gap_with_spin_orbit_eV": 0.0, "states_at_fermi_level_with_spin_orbit_per_eV_per_atom": 0.29, "dimensions_of_bonding": 3, "is_polar": false, "nearest_neighbours_Å": {"Zn–Zn": 2.49, "Zn–Ga": 2.65, "Zn–Bi": 3.13}, "neighbours": {"Zn": "1 Zn at 2.49 Å, 4 Ga at 2.65 Å and 4 Bi at 3.13 Å", "Ga": "4 Zn at 2.65 Å, 4 Ga at 2.88 Å and 4 Bi at 3.58 Å", "Bi": "8 Zn at 3.13 Å and 8 Ga at 3.58 Å"}, "lowest_mixture_of_other_formulas": [{"formula": "GaBi", "space_group": "F-43m", "share_of_atoms": 0.4, "formation_energy_eV_per_atom": -0.025, "structure_is_from": "the Materials Project"}, {"formula": "Zn", "share_of_atoms": 0.4}, {"formula": "Ga", "share_of_atoms": 0.2}], "energy_above_that_mixture_meV_per_atom": 137}, "notes_on_the_results": {"notes": ["No lower state came from starting with parallel or opposed spins."]}, "run_times": {"relaxation_and_ground_state": ["The learned potential PET-MAD, first guess at the structure, which DFT may not use (5 atoms): 11 s on 4 vCPUs (AMD EPYC).", "r²SCAN single point, 10 runs: from 3 s (5 atoms, 392 k-points, light settings) to 8 s (5 atoms, 400 k-points, spin-polarised, light settings) on 4 vCPUs (AMD EPYC), summing to 58 s.", "r²SCAN single point (10 atoms, 288 k-points, spin-polarised, light settings): 9 s on 16 vCPUs (Intel Xeon).", "r²SCAN relaxation (5 atoms, 400 k-points, 5 steps): 7 s on 4 vCPUs (AMD EPYC).", "r²SCAN single point with band energies (5 atoms, 512 k-points, bands at 187 k-points): 9 s on 4 vCPUs (AMD EPYC).", "r²SCAN single point with density of states (5 atoms, 243 k-points, 1,944-point k-mesh for the density of states): 5 s on 4 vCPUs (AMD EPYC).", "r²SCAN+SOC single point with density of states (5 atoms, 243 k-points, 1,944-point k-mesh for the density of states): 12 s on 16 vCPUs (Intel Xeon).", "Together these used 12 vCPU-minutes."]}}